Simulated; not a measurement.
{"formula": "Ag3Zn", "space_group": "I4/mmm", "property": "relaxed structure and formation energy", "method": {"name": "r²SCAN", "program": "dft", "known_error": "On alloys and other crystals with few anions or none in our tests, it missed measured formation enthalpies by 0.05 eV per atom and volumes by 1.5% on average. Its competing phases and elements may have used any of our builds. Put on one zero, their energies agreed within 0.13 meV per atom in nine of ten, but about one magnetic run in fifty ended in another state."}, "notes": ["A learned potential took the relaxation's first steps, and DFT finished it. No distortion of lower symmetry was looked for, except any that an order of spins or orbitals brings, so the crystal may be unstable against one.", "The hull is built from a list of measured and predicted phases of these elements, in the same method. Most of those were relaxed by a learned potential and then loosely by DFT, which in a few left the potential's cell as it was.", "In our tests the cohesive energies of 22 transition metals missed by 0.4 eV per atom on average, and a compound carries its elements' errors in proportion.", "The states at the Fermi level are averaged over about 0.1 eV.", "A label such as Ag1 counts that element's sites, in the structure's order.", "The formation energy is relative to fcc Ag and hcp Zn.", "The relaxed crystal is itself among the listed phases, one from the Materials Project."], "caution": "Some of these results are doubtful; see the notes after them.", "values": {"formation_energy_eV_per_atom": -0.01, "energy_above_hull_meV_per_atom": 18, "cohesive_energy_eV_per_atom": 2.53, "band_gap_eV": 0.0, "states_at_fermi_level_per_eV_per_atom": 0.26, "unenhanced_sommerfeld_coefficient_mJ_per_K2_per_mol_of_atoms": 0.62, "density_g_per_cm3": 9.81, "volume_Å3_per_atom": 16.47, "magnetic_order": "none", "dimensions_of_bonding": 3, "is_polar": false, "nearest_neighbours_Å": {"Ag–Ag": 2.85, "Ag–Zn": 2.85}, "neighbours": {"Ag1": "4 Zn at 2.85 Å and 8 Ag at 2.86 Å [cuboctahedron]", "Ag2": "8 Ag (4 at 2.85 and 4 at 2.86 Å) and 4 Zn at 2.86 Å [cuboctahedron]", "Zn": "12 Ag (4 at 2.85 and 8 at 2.86 Å) [cuboctahedron]"}, "lowest_mixture_of_other_formulas": [{"formula": "Ag2Zn", "space_group": "P-62m", "share_of_atoms": 0.75, "formation_energy_eV_per_atom": -0.038, "structure_is_from": "Alexandria"}, {"formula": "Ag", "share_of_atoms": 0.25}], "energy_above_that_mixture_meV_per_atom": 18}, "structure": {"cell": {"a": 4.029, "c": 8.117}, "sites": [["Ag", "2a", 0, 0, 0], ["Ag", "4d", 0, 0.5, 0.25], ["Zn", "2b", 0, 0, 0.5]], "relaxed_in": "r²SCAN", "before_relaxation": {"source": "a calculated one from the Materials Project", "space_group": "I4/mmm", "cell": {"a": 4.027, "c": 8.144}, "sites": [["Ag", "2a", 0, 0, 0], ["Ag", "4d", 0, 0.5, 0.25], ["Zn", "2b", 0, 0, 0.5]]}}, "notes_on_the_results": {"notes": ["Another structure of this formula, one from the Materials Project in space group Pm-3m, lies 4 meV per atom below the crystal, which counts as a tie, and has nearly the same volume.", "No lower state came from starting with parallel spins."]}, "run_times": {"relaxation_and_ground_state": ["The learned potential PET-MAD, first guess at the structure, which DFT may not use (4 atoms): 9 s on 4 vCPUs (AMD EPYC).", "r²SCAN single point, 4 runs (4 atoms): from 5 s (432 k-points, light settings) to 7 s (432 k-points, spin-polarised, light settings) on 4 vCPUs (Intel Xeon), summing to 25 s.", "r²SCAN relaxation (4 atoms, 600 k-points, 6 steps): 16 s on 4 vCPUs (Intel Xeon).", "r²SCAN relaxation (4 atoms, 3,200 k-points, 5 steps): 12 s on 16 vCPUs (Intel Xeon).", "r²SCAN single point with band energies (4 atoms, 800 k-points, bands at 278 k-points): 24 s on 4 vCPUs (Intel Xeon).", "Together these used 8.1 vCPU-minutes."]}}